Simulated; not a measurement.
{"formula": "TlNpO4", "space_group": "C2/c", "property": "refractive index and optical absorption", "method": {"name": "r²SCAN by independent particles, moved to HSE06's gap, without excitons, local fields, phonons or spin–orbit coupling", "program": "dft", "known_error": "In our tests on 54 crystals with direct gaps over 1.2 eV, it missed the refractive index measured below the gap by 3% on average, while Abbe numbers were about a quarter too high, and absorption near the edge was often only half the measured."}, "notes": ["The onsets share the error of HSE06's gap. In our three tests on gaps that end in an empty f level, HSE06 without spin–orbit coupling lay 0 to 1.1 eV above the measured optical gap.", "Coordinates of k are in the reciprocal axes of the conventional cell.", "The remaining notes are on the crystal's structure and ground state.", "Where empty 5f levels set the gap, that in r²SCAN can be far narrower than a hybrid functional's, and we haven't tested it against measurement.", "With spin–orbit coupling a gap in r²SCAN is usually too narrow, so it needn't be nearer the real one than the gap without."], "caution": "Some of these results are doubtful; see the notes after them.", "values": {"refractive_index_at_long_wavelengths": 2.22, "electronic_permittivity": 4.91, "refractive_index_at_589_nm": 2.32, "refractive_index_at_589_nm_by_polarisation": {"at 37° from c": 2.19, "along b": 2.35, "at 20° from a": 2.42}, "birefringence_at_long_wavelengths": 0.216, "birefringence_at_589_nm": 0.234, "abbe_number": 14, "onset_of_direct_absorption_at_1_per_μm_eV": 3.16, "onset_above_band_gap_eV": 0.14, "onset_of_direct_absorption_at_10_per_μm_eV": 3.61, "direct_absorption_at_589_nm_per_μm": 0, "efficiency_of_an_ideal_solar_cell_0.5_μm_thick_by_direct_absorption_percent": 2.6}, "structure": {"cell": {"a": 13.002, "b": 5.433, "c": 6.027, "beta": 106.32}, "sites": [["Tl", "4e", 0, 0.2175, 0.25], ["Np", "4c", 0.25, 0.25, 0], ["O", "8f", 0.115, 0.3839, 0.9314], ["O", "8f", 0.2013, -0.0152, 0.1647]], "relaxed_in": "r²SCAN", "starting_structure": "a calculated one from the Alexandria database"}, "ground_state": {"method": "r²SCAN", "program": "dft", "energy_above_hull_meV_per_atom": 40, "magnetic_order": "none"}, "notes_on_the_results": {"notes": ["Every transition is moved up by 1.53 eV, which makes the least direct gap 3.07 eV, as in HSE06. The band gap in HSE06 is 3.02 eV, and without phonons nothing is absorbed between the two.", "The transition across r²SCAN's least direct gap, at a point near k = (0, 0.44, 0), is forbidden or nearly so: its Kane energy 2|p|²/m is under 0.01 eV. No transition at that point up to 3.0 eV higher has a mean Kane energy of 1 eV.", "Some polarisation reaches 1 per μm at 3.10 eV, and at 3.52 eV all of them do, a spread of 0.42 eV. The first polarisation lies along a and the last along b, 90° apart. In between, the strongest absorption falls back to 1.3 per μm, at 3.46 eV.", "Up to 10 eV, the mean ε₂, smoothed by 0.1 eV, has peaks of 3.9 at 4.1 eV, 3.8 at 4.6 eV and 5.9 at 8.1 eV.", "Sunlight (AM1.5G) offers 1.8 mA/cm² above the band gap of 3.02 eV, of which a film 500 nm thick on a mirror, with no reflection at its front, absorbs 1.1. With only the radiative loss of a perfect absorber with that gap, a film's efficiency would be 2.6%.", "With an empty 5f shell, the real absorption can begin far under HSE06's gap. UO₃'s begins about 1 eV under it (Wei et al., Chem. Sci. 16, 6744, 2025), and uranyl salts absorb from 2.5 eV (Skrodzki et al., Sci. Rep. 8, 11629, 2018), though our HSE06 gives UO₂F₂ a gap of 5.0 eV. If p, d or f levels of Tl and Np form a band edge, spin–orbit coupling mixes them, which can brighten a weak or forbidden transition, though not one that parity forbids, and can shrink the spread between polarisations. r²SCAN misplaces the f levels of Np, so the transitions from or to them are unreliable.", "Spin–orbit coupling, which is left out, narrows the least direct gap by 0.35 eV, and may move the onsets by as much. The Abbe number would be lower, with the edge so near to blue light. A solar cell's efficiency could be far from this one."]}, "run_times": {"this_property": ["HSE06 single point with band energies (12 atoms, 48 k-points, bands at 7 k-points): 2.4 min on 16 vCPUs (AMD EPYC).", "r²SCAN single point with independent-particle optics, 2 runs (12 atoms, 100 k-points): 23 s (1 k-point for the optics, 43 empty bands) and 7.3 min (66 empty bands, k·p interpolation between the k-points) on 4 vCPUs (Intel Xeon).", "Together these used 70 vCPU-minutes."]}}